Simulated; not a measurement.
{"step": "AlBrCl* → AlBr* + Cl*", "face": "D0₂₃-ZrAl₃(110)", "about": "Part of a network of reactions for the thermal atomic layer deposition of ZrAl3 on itself. The slab was cut from the crystal at rev-vdW-DF2's lattice (a = 4.007, c = 17.296 Å), and is 8.6 Å thick, with its lowest 57% of atoms held and Al outermost. In rev-vdW-DF2 it had the lowest surface energy of 26 endings of 5 low-index faces that aren't polar, each in its smallest cell, at chemical potentials midway between those of the film's equilibria with its two neighbouring solids. In rev-vdW-DF2's tests of this slab with Cl, CO and an adatom, a finer k-mesh than the energies' moved an energy of adsorption by up to 0.03 eV (1.9%), a wider cell (where the site was the same) by 0.01 eV (0.7%), and more held layers by 0.05 eV (3.6%), where the percentages are of those energies' mean size. The film is taken to be this form of the crystal, though it may grow in another, or be amorphous.", "method": "Plane-wave PAW DFT in our DFT code. rev-vdW-DF2 made the structures and vibrations, from starts that learned potentials proposed, and r²SCAN+rVV10, optB88-vdW and RPBE are single points on those structures. optB88-vdW is close kin to rev-vdW-DF2, so their agreement shows little, and RPBE has no dispersion, so it binds large fragments too weakly. A star marks what is adsorbed. Each fragment is alone in its cell on a clean face, where a film that grows is crowded and rough. Energies are electronic, with no zero-point energy unless they say so. The slab is Al66Zr18, with its lowest 48 atoms held, in a cell of 1.47 nm² by 25 Å, with a dipole correction. Its k-mesh is 2×2 shifted for structures and 3×3 shifted for energies, which are extrapolated from a Gaussian smearing of 0.2 eV. Each energy had a search for lower electronic states. rev-vdW-DF2's also tested for a magnet, and the other methods have spin only where it found one. Wavenumbers are with the slab held still, so by the reduced mass the stretch of a bond to one of its atoms is too low, by up to about half where that atom is much the lighter. Reactants and products are each at their lowest found, and apart, from runs that aren't among those timed here. Atoms count as bonded within 1.22 times the sum of their covalent radii plus 0.1 Å, and hollows of different stacking aren't told apart.", "search": "The learned potential PET-MAD began 18 scans and 40 guesses with the bonds half made, and refined the lowest, which it also tried at 24 other places. Another learned potential climbed from 32 copies of the lowest tops. DFT tried 2 of the lowest paths, and a lower one may exist. Moves between sites and conformers are taken to be faster than the step. One calculator jumped between all these structures, which is the likely cause of any warning on its trajectory's energy.", "known_errors": ["Against 15 barriers of small molecules on Ru, Rh, Ir and NiAl, derived from measurements (three are those of functionals that match molecular beams, one of them RPBE), the mean absolute error was 0.41 eV (46% of the mean size) in rev-vdW-DF2, 0.50 (55%) in r²SCAN+rVV10, 0.35 (39%) in optB88-vdW and 0.16 (18%) in RPBE. On average rev-vdW-DF2 put the 7 from the gas 0.56 eV (77%) too low, the 5 splittings on the surface 0.29 eV (31%) too low and the 3 recombinations 0.28 eV (22%) too high. In rev-vdW-DF2, 29 differences between them of over 0.2 eV (0.87 on average) were 58% off, and 86% had the right sign. So rev-vdW-DF2 missed our pass mark (0.2 eV and 25%, with differences under 50% off and 85% right in sign). RPBE met it. Trends between faces are barely tested. No measured case had a halogen, a precursor or a large ligand, or was on Mo or a silicide.", "In all 26 whole reactions that were checked against tabulated enthalpies (of metal halides, carbonyls and RuO₄), all four methods put the way from the gaseous precursor to the film too far uphill, by a mean 1.6 to 1.9 eV a molecule (47% to 57% of the mean size). Their spread doesn't show this error, and how it's shared among the steps is unknown.", "A random 162 steps were searched again on PET-MAD alone, about three times as hard and from another seed. In rev-vdW-DF2 its top was over 0.1 eV lower (about 14% of a typical barrier) in 24, and that much higher in 11. Only 10 of the lower ones were converged saddles that lead to the products, and those were at most 0.5 eV lower.", "As a test of the program alone, VASP made r²SCAN+rVV10 single points on the same structures for 1099 steps of smaller fragments without spin. Its barriers differed from our DFT code's by a mean 0.004 eV (0.6% of their mean size), and by at most 0.03."], "outcome": "The top is a saddle that was converged on DFT's forces, with a negative curvature along its mode. DFT relaxations from its two sides gave the structures before and after it. Those could stop at 0.05 eV/Å, so either may be a shelf and no true minimum.", "top_above_the_reactants_eV": {"rev-vdW-DF2": 0.29, "r²SCAN+rVV10": 0.32, "optB88-vdW": 0.28, "RPBE": 0.26, "range": "0.06 eV, 21% of their mean size (0.04 eV without RPBE)"}, "reaction_energy_eV": {"rev-vdW-DF2": 0.11, "r²SCAN+rVV10": 0.04, "optB88-vdW": 0.12, "RPBE": 0.03, "range": "0.09 eV, of values near zero (0.08 eV without RPBE)", "signs": "too near zero to tell"}, "rates": {"about": "By transition-state theory, at kT/h over the highest in free energy of the top and the two sides, with no tunnelling, diffusion or count of equivalent paths. Where two fragments meet, a constant is per site, and is to be multiplied by both coverages. The adsorbate's atoms vibrate harmonically on a rigid slab, with imaginary modes and those under 50 cm⁻¹ raised to that, which understates the entropy of what is loosely bound.", "°C": [200, 300, 400], "forward": {"rev-vdW-DF2_zero_point_change_to_the_top_eV": -0.01, "rev-vdW-DF2_prefactor_over_the_top_at_300_°C_per_s": "3.4e+12", "log10_rate_constant_per_s": {"rev-vdW-DF2": [9.5, 10.0, 10.4], "r²SCAN+rVV10": [9.2, 9.8, 10.2], "optB88-vdW": [9.6, 10.1, 10.5], "RPBE": [9.9, 10.4, 10.7], "range": [0.7, 0.6, 0.5], "range_without_RPBE": [0.4, 0.3, 0.3]}}, "backward": {"rev-vdW-DF2_zero_point_change_to_the_top_eV": -0.01, "rev-vdW-DF2_prefactor_over_the_top_at_300_°C_per_s": "4.5e+12", "log10_rate_constant_per_s": {"rev-vdW-DF2": [10.8, 11.1, 11.4], "r²SCAN+rVV10": [9.7, 10.2, 10.6], "optB88-vdW": [11.0, 11.3, 11.5], "RPBE": [10.3, 10.8, 11.0], "range": [1.3, 1.1, 0.9], "range_without_RPBE": [1.3, 1.1, 0.9]}}}, "in_rev-vdW-DF2": {"apart": {"AlBrCl*": "Al to 4 Al and 1 Zr; Br to 1 Al; Cl to 1 Al", "AlBr*": "Al to 5 Al", "Cl*": "Cl to 2 Al"}, "along_the_path": {"before": {"eV_against_the_top_on_the_structures_mesh": -0.27, "parting_Al1–Cl3_Å": 2.23, "bonded": "Al to 4 Al and 1 Zr; Br to 1 Al; Cl to 1 Al"}, "top": {"eV_against_the_top_on_the_structures_mesh": 0.0, "parting_Al1–Cl3_Å": 3.11, "bonded": "Al to 4 Al and 1 Zr; Cl to 1 Al"}, "after": {"eV_against_the_top_on_the_structures_mesh": -0.17, "parting_Al1–Cl3_Å": 3.88, "bonded": "Al to 4 Al and 1 Zr; Cl to 2 Al"}}, "at_the_top": {"bonds_to_the_slab_Å": {"Al1–Zr(s)": [2.67], "Al1–Al(s)": [2.93, 2.96, 2.97, 2.98], "Cl3–Al(s)": [2.25]}, "own_bonds_Å": {"Al1–Br2": 2.27}, "bader_charge_e": -0.97, "bader_charges_e": {"Al1": 0.61, "Br2": -0.76, "Cl3": -0.83}, "work_function_eV": {"clean": 4.21, "with_it": 4.63}, "d_band_centre_of_the_bonded_atoms_when_clean_eV": 1.24, "largest_move_of_a_slab_atom_Å": 0.14, "wavenumbers_cm-1": "75i 21 35 59 88 124 157 261 447", "structure_Å": "Al1 0.00 0.00 1.18; Br2 -0.05 0.78 3.32; Cl3 -0.09 -2.95 2.16; Zr(s) 0.10 -0.15 -1.48; Al(s) 2.66 -0.63 0.03; Al(s) 0.69 -2.63 0.08; Al(s) -2.55 0.39 -0.30; Al(s) -0.50 2.50 -0.32"}}, "run_times": ["a search for a fragment's poses with the learned potential PET-MAD (87 atoms): 612 s on 16 vCPUs (Intel Xeon).", "a search for a step's saddles with the learned potential PET-MAD (87 atoms): 387 s on 16 vCPUs (AMD EPYC).", "rev-vdW-DF2 search for a saddle and its ends in our DFT code, with the learned potential PET-MAD choosing the steps (87 atoms): 550 s on 16 vCPUs (Intel Xeon).", "rev-vdW-DF2 relaxation of a slab in our DFT code (84 atoms): 34 s on 16 vCPUs (Intel Xeon).", "rev-vdW-DF2 single point on a slab in our DFT code, with a search for lower electronic states, 3 runs (84 to 87 atoms): 63 to 522 s each on 16 vCPUs (AMD EPYC, Intel Xeon).", "r²SCAN+rVV10 single point on a slab in our DFT code, with a search for lower electronic states, 2 runs (84 to 87 atoms): 99 to 192 s each on 16 vCPUs (AMD EPYC, Intel Xeon).", "optB88-vdW single point on a slab in our DFT code, with a search for lower electronic states, 2 runs (84 to 87 atoms): 55 to 56 s each on 16 vCPUs (AMD EPYC).", "RPBE single point on a slab in our DFT code, with a search for lower electronic states, 2 runs (84 to 87 atoms): 24 to 31 s each on 16 vCPUs (AMD EPYC).", "searches for saddles and their ends with a learned potential, and not DFT (87 atoms): 20 s on one shared H100.", "rev-vdW-DF2 force constants of an adsorbate by finite differences in our DFT code (87 atoms): 388 s on 16 vCPUs (AMD EPYC)."]}